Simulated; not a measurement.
{"title": "On Cu(111) with an adatom, one Cu atom takes 1 Br and then 1 PMe₃", "sort": "ligands on a metal's adatom", "process": "A model of a step in thermal atomic layer etching. Materials and reagents are varied systematically, so this pair needn't be a known or workable etch.", "surface": "Cu(111) with an adatom. The reacting atom is the added Cu. It starts with 3 Cu as neighbours.", "notation": "Each energy is that of its equation's right side less the left, so it's negative where energy is released. What isn't in square brackets is a gas. PMe₃ is trimethylphosphine.", "series": [{"series": "On a face-centred cubic metal's (111) face with an adatom, a metal atom takes 1 Br and then 1 PMe₃", "what_changes": "the metal", "here": "Cu"}], "method": {"slab": "The slab was cut from the crystal at r²SCAN+rVV10's lattice, with 3 atomic layers, of which the lowest is held at the bulk's places. One further atom sits where the crystal would go on. For this record DFT relaxed all but the 25 held atoms of the slab's 76 (Cu₇₆), in a periodic cell of 12.59 by 12.59 Å at 60° (1.37 nm²) that is 25 Å high.", "dft": "Plane-wave PAW DFT in our DFT code, with a cutoff of 570 eV (around which the plane waves fade out), a 3×3 mesh of k-points centred on Γ, Gaussian smearing of 0.1 eV and a dipole correction. Each gas is one molecule in a box, at the same cutoff. Structures were converged on r²SCAN+rVV10's own forces, to 0.03 eV/Å unless a doubt says otherwise, by our optimiser, in which a learned potential only chooses the next point. Each energy is then a single point with a search for lower electronic states, magnetic ones included. The values in rev-vdW-DF2 and RPBE are such single points on r²SCAN+rVV10's structures, and not those methods' own minima or saddles. RPBE has no dispersion term, so can put a state that dispersion binds, as it does a large adsorbed molecule, far too high.", "search": "Each changed surface was searched with the potential PET-MAD-S 1.6, learned from r²SCAN without spin, with D3(BJ) added, in 144 relaxations from random starts, short hot dynamics and ligands placed anew. The lowest forms were then annealed and ranked again by a second learned potential, for further starts. Only forms in which every ligand is whole and bonded to the reacting atom, and no other metal atom has moved by over 1.6 Å, were counted. Each ligand also had to be no more than 0.3 Å further from the adatom than from the terrace. Molecules' shapes and spins were searched with the learned potential OrbMol-v2. DFT relaxed the lowest one or few of each, and its own lowest is given. A lower form may exist.", "crystal": "The bulk crystal is Cu in the space group Fm-3m, relaxed in r²SCAN+rVV10, with a 22×22×22 mesh of k-points."}, "known_errors": ["This sort of step hasn't been checked against measurements on surfaces.", "A search with twice the effort and another seed led DFT to a form of one of the changed surfaces over 0.1 eV lower in 11 of 46 repeated cases (by up to 1.33 eV). Those repeats were made without any deeper search. On halides, slabs with 1.5 to 2.1 times the atoms changed 12 cases' energies by 0.076 eV on average (2.1% of their mean size), and by at most 0.22. VASP, on the same structures and where it found the same total moments, changed 26 cases' energies by 0.035 eV on average (1.3% of their mean size), and by at most 0.18. A finer k-mesh changed 24 cases' energies by 0.007 eV on average (0.2% of their mean size), and by at most 0.08.", "Molecules and crystals passed our check of the changes between like cases, against measured or tabulated enthalpies, which include the vibrations that these energies lack. r²SCAN+rVV10's mean errors, with their shares of the enthalpies' mean size, were 0.17 eV (5%) for 19 sublimations of halides, 0.10 eV (9%) for 13 gaseous dimers and adducts, 0.31 eV (33%) for 9 gas reactions that each exchange two to four F for Cl (half of it from InF₃ alone) and 0.33 eV (35%) for 4 reactions that form gaseous acetylacetonates. In the first two groups its values mostly lie above the enthalpies. On r²SCAN+rVV10's structures the four shares were 4, 8, 50 and 52% in HSE06-D3(BJ); 11, 10, 39 and 46% in rev-vdW-DF2; 43, 42, 41 and 53% in RPBE; 4, 5, 35 and 24% in ωB97M-V.", "Energies are electronic ones, extrapolated to no smearing, with no zero-point, thermal or entropy terms and no spin–orbit coupling. They hold for this slab and coverage, and the slab's size wasn't varied for this case.", "These are differences between minima. No barrier was calculated, nor any decomposition of the ligands, and each gas is the one written molecule, though some would condense or form larger ones."], "values": [{"quantity": "energy to take up the last ligand", "definition": "[the surface with 1 Br on its Cu atom] + PMe₃ → [the surface with 1 Br and 1 PMe₃ on its Cu atom]", "eV": {"r²SCAN+rVV10": -1.94, "rev-vdW-DF2": -1.68, "RPBE": -0.94}, "agreement": "The 2 methods with dispersion agree on the sign, and span 0.26 eV, or 13% of r²SCAN+rVV10's value. RPBE, without dispersion, has the same sign as r²SCAN+rVV10."}, {"quantity": "energy for the atom to leave with its ligands", "definition": "[the surface with 1 Br and 1 PMe₃ on its Cu atom] → [the surface without its Cu atom] + CuBr(PMe₃)", "eV": {"r²SCAN+rVV10": 2.28, "rev-vdW-DF2": 1.8, "RPBE": 0.48}, "agreement": "The 2 methods with dispersion agree on the sign, and span 0.48 eV, or 21% of r²SCAN+rVV10's value. RPBE, without dispersion, has the same sign as r²SCAN+rVV10."}, {"quantity": "energy of the whole removal from this site", "definition": "[the starting surface] + HBr + PMe₃ → [the surface without its Cu atom] + CuBr(PMe₃) + 0.5 H₂", "eV": {"r²SCAN+rVV10": -1.34, "rev-vdW-DF2": -1.29, "RPBE": -1.42}, "agreement": "The 2 methods with dispersion agree on the sign, and span 0.05 eV, or 4% of r²SCAN+rVV10's value. RPBE, without dispersion, has the same sign as r²SCAN+rVV10."}, {"quantity": "energy of the whole removal from the bulk crystal", "definition": "[one Cu atom's share of the bulk crystal] + HBr + PMe₃ → CuBr(PMe₃) + 0.5 H₂", "eV": {"r²SCAN+rVV10": -0.38, "rev-vdW-DF2": -0.46, "RPBE": -0.71}, "agreement": "The 2 methods with dispersion agree on the sign, and span 0.08 eV, or 21% of r²SCAN+rVV10's value. RPBE, without dispersion, has the same sign as r²SCAN+rVV10."}], "states": {"about": "All of these are r²SCAN+rVV10's, unless a key names another method. An atom's number is its place in the cell, and a bonded neighbour is any atom within about 1.3 times the sum of the covalent radii. Where a molecule has no bound empty level, its LUMO is a state of its box. A d band's centre is taken from 10 eV below the Fermi level to 5 eV above. The dipole is the whole cell's, and is positive where its positive end is on top. Numbers differ from state to state. Positions are those of the reacting atom, its ligands and their bonded neighbours, or of the atoms around a vacancy, with the vacuum along +z.", "each": [{"state": "the starting surface", "formula": "Cu₇₆", "bonded_neighbours_Å": {"Cu76": "Cu64 2.35, Cu68 2.35, Cu63 2.36"}, "bonds_that_tie_it_to_the_surface_Å": {"Cu76": [2.35, 2.35, 2.36]}, "bader_charges_e": {"Cu76": 0.03}, "work_function_eV": 4.63, "d_band_centres_from_the_fermi_level_eV": {"Cu76": -1.97}, "dipole_e_Å": 0.21, "positions_Å": "Cu63 7.53 4.35 10.07; Cu64 10.09 4.35 10.07; Cu68 8.81 6.57 10.07; Cu76 8.82 5.09 11.90"}, {"state": "the surface with 1 Br on its Cu atom", "formula": "Cu₇₆Br", "other_starts_relaxed_by_dft_lie_higher_by_eV": [0.0, 0.0, 0.0, 0.0], "bonded_neighbours_Å": {"Cu76": "Br77 2.34, Cu68 2.36, Cu63 2.36, Cu64 2.41"}, "bonds_that_tie_it_to_the_surface_Å": {"Cu76": [2.36, 2.36, 2.41]}, "ligands'_bonds_to_metal_atoms_Å": ["Br: Br77–Cu67 2.51, Br77–Cu76 2.34"], "rise_from_its_starting_place_Å": -0.02, "bader_charges_e": {"Cu76": 0.23, "Br77": -0.47}, "work_function_eV": 4.87, "d_band_centres_from_the_fermi_level_eV": {"Cu76": -2.21}, "dipole_e_Å": -0.01}, {"state": "the surface with 1 Br and 1 PMe₃ on its Cu atom", "formula": "Cu₇₆PC₃H₉Br", "other_starts_relaxed_by_dft_lie_higher_by_eV": [0.0, 0.0, 0.01], "bonded_neighbours_Å": {"Cu76": "P78 2.19, Cu64 2.40, Cu59 2.46, Cu63 2.47, Br77 2.50"}, "bonds_that_tie_it_to_the_surface_Å": {"Cu76": [2.4, 2.46, 2.47]}, "ligands'_bonds_to_metal_atoms_Å": ["Br: Br77–Cu64 2.81, Br77–Cu68 2.60, Br77–Cu69 2.69, Br77–Cu76 2.50", "PMe₃: P78–Cu76 2.19"], "rise_from_its_starting_place_Å": 0.1, "bader_charges_e": {"Cu76": 0.22, "Br77": -0.5, "P78": 1.8, "sum over the ligands": -0.25}, "work_function_eV": 3.69, "d_band_centres_from_the_fermi_level_eV": {"Cu76": -2.57}, "dipole_e_Å": 0.86, "positions_Å": "Cu59 8.80 2.16 10.09; Cu63 7.53 4.35 10.05; Cu64 10.10 4.33 10.03; Cu68 8.79 6.55 10.14; Cu69 11.35 6.56 10.12; Cu76 8.88 3.70 12.00; Br77 10.00 5.91 12.35; P78 8.04 2.60 13.70; C79 8.44 3.28 15.34; C80 8.56 0.86 13.82; C81 6.23 2.51 13.70; H82 9.52 3.30 15.48; H83 7.98 2.69 16.14; H84 8.08 4.31 15.41; H85 8.11 0.38 14.69; H86 9.65 0.80 13.88; H87 8.25 0.34 12.91; H88 5.90 1.97 12.81; H89 5.87 1.98 14.59; H90 5.80 3.51 13.67"}, {"state": "PMe₃", "formula": "PC₃H₉", "bader_charges_e": {"P1": 1.6}}, {"state": "the surface without its Cu atom", "formula": "Cu₇₅", "work_function_eV": 4.79, "dipole_e_Å": 0.0}, {"state": "CuBr(PMe₃)", "formula": "CuPC₃H₉Br", "bonded_neighbours_Å": {"Cu1": "P3 2.11, Br2 2.20"}, "bader_charges_e": {"Cu1": 0.32, "Br2": -0.6, "P3": 1.81}, "homo_lumo_gap_eV": {"r²SCAN+rVV10": 4.62}, "positions_Å": "Cu1 7.54 7.88 9.11; Br2 6.05 6.36 9.64; P3 8.96 9.36 8.60; C4 9.90 9.05 7.07; C5 8.29 11.03 8.34; C6 10.27 9.64 9.84; H7 10.61 9.85 6.88; H8 9.21 8.96 6.23; H9 10.44 8.11 7.16; H10 9.08 11.73 8.08; H11 7.79 11.37 9.24; H12 7.55 11.00 7.53; H13 9.82 9.94 10.78; H14 10.82 8.71 10.00; H15 10.96 10.41 9.50"}, {"state": "HBr", "formula": "HBr", "bonded_neighbours_Å": {"H1": "Br2 1.42"}, "bader_charges_e": {"H1": 0.13, "Br2": -0.13}}, {"state": "H₂", "formula": "H₂", "bonded_neighbours_Å": {"H1": "H2 0.74"}, "bader_charges_e": {"H1": 0.0, "H2": 0.0}}]}, "run_times": ["r²SCAN+rVV10 relaxation in our DFT code, with the learned potential PET-MAD choosing the steps, 11 runs (75 to 90 atoms): 188 to 690 s each on 16 vCPUs (AMD EPYC, Intel Xeon).", "r²SCAN+rVV10 single point in our DFT code, with a search for lower electronic states, 11 runs (75 to 90 atoms): 762 to 1,404 s each on 16 vCPUs (AMD EPYC, Intel Xeon).", "rev-vdW-DF2 single point in our DFT code, with a search for lower electronic states, 4 runs (75 to 90 atoms): 453 to 841 s each on 16 vCPUs (AMD EPYC, Intel Xeon).", "RPBE single point in our DFT code, with a search for lower electronic states, 4 runs (75 to 90 atoms): 317 to 462 s each on 16 vCPUs (AMD EPYC, Intel Xeon).", "search for low forms with the learned potential PET-MAD and D3(BJ), 3 runs (75 to 90 atoms): 746 to 982 s each on 16 vCPUs (AMD EPYC, Intel Xeon).", "anneals by molecular dynamics, and relaxations with a learned potential, and not DFT, 3 runs (75 to 90 atoms): 98 to 102 s each on one shared H100.", "search for a molecule's low forms with the learned potential OrbMol-v2, 4 runs (2 to 15 atoms): 9 to 64 s each on 8 vCPUs (AMD EPYC).", "r²SCAN+rVV10 relaxation of a molecule in our DFT code, with the learned potential OrbMol-v2 choosing the steps, 4 runs (2 to 15 atoms): 10 to 69 s each on 16 vCPUs (AMD EPYC, Intel Xeon).", "r²SCAN+rVV10 single point of a molecule in our DFT code, with a search for lower electronic states, 4 runs (2 to 15 atoms): 36 to 83 s each on 8 vCPUs (AMD EPYC).", "rev-vdW-DF2 single point of a molecule in our DFT code, with a search for lower electronic states, 4 runs (2 to 15 atoms): 16 to 53 s each on 8 vCPUs (AMD EPYC).", "RPBE single point of a molecule in our DFT code, with a search for lower electronic states, 4 runs (2 to 15 atoms): 8 to 30 s each on 8 vCPUs (AMD EPYC).", "r²SCAN+rVV10 single point of the bulk crystal in our DFT code, with a search for lower electronic states (1 atoms): 5 s on 16 vCPUs (AMD EPYC).", "rev-vdW-DF2 single point of the bulk crystal in our DFT code, with a search for lower electronic states (1 atoms): 6 s on 16 vCPUs (AMD EPYC).", "RPBE single point of the bulk crystal in our DFT code, with a search for lower electronic states (1 atoms): 5 s on 16 vCPUs (AMD EPYC)."]}